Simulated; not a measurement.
{"title": "First ligand exchange, on Ge(100)-(2×1), with one OH and one H on each dimer, and every OH on the same side of the row: BCl₃ binds at O–H and loses Cl as HCl", "sort": "first ligand exchange", "process": "Steps of this sort occur in a precursor's half-cycle of atomic layer deposition. These molecules and this surface are one of many combinations that were calculated for comparison, and need not be a working process.", "equation": "O–H* + BCl₃ → O–BCl₂* + HCl", "notation": "A star marks what is bound to the surface.", "surface": "Ge(100)-(2×1), with one OH and one H on each dimer, and every OH on the same side of the row", "molecules": ["BCl₃, boron trichloride", "HCl, hydrogen chloride"], "series": [{"series": "on several surfaces: BCl₃ binds at X–H and loses Cl as HCl", "what_changes": "the surface", "here": "Ge(100)-(2×1), with one OH and one H on each dimer, and every OH on the same side of the row"}, {"series": "on Ge(100)-(2×1), with one OH and one H on each dimer, and every OH on the same side of the row: MCl₃ binds at O–H and loses Cl as HCl", "what_changes": "the central atom M", "here": "B"}], "method": {"slab": "The slab was cut from the bulk crystal, with 7 atomic layers and an H-capped back. The lowest 2 layers and their H are held. The best arrangements from annealing with the learned potential PET-MAD-S were at most 0.01 eV lower in DFT. The cell has r²SCAN+rVV10's own lattice constants. For this record DFT relaxed all but the 32 held atoms of the slab's 84 (Ge₅₆H₂₄O₄), in a periodic cell of 11.31 by 11.31 Å at 90° (1.28 nm²) that is 27.5 Å high.", "dft": "Plane-wave PAW DFT in our DFT code, with a cutoff of 540 eV (around which the plane waves fade out), a 2×2 mesh of k-points shifted from Γ by 0.5 and 0.5 of a step, Gaussian smearing of 0.01 eV and a dipole correction. Each gas is one molecule in a box, at the same cutoff. Structures were converged on r²SCAN+rVV10's own forces, to 0.03 eV/Å unless a doubt says otherwise, by our optimiser, in which a learned potential only chooses the next point. Each energy is then a single point with a search for lower electronic states, magnetic ones included. The values in HSE06-D3(BJ), rev-vdW-DF2, RPBE and ωB97M-V are such single points on r²SCAN+rVV10's structures, and not those methods' own minima or saddles. RPBE has no dispersion term, so can put a state that dispersion binds, as it does a large adsorbed molecule, far too high.", "search": "Paths were searched with the potential PET-MAD (PET-MAD-S 1.6, learned from r²SCAN without spin), with D3(BJ) added. From 2 choices of reacting atoms it relaxed 260 poses with the bonds half made, tried to climb from 33 of them to saddles, and drove the bonds from 20 other starts, and found 50 paths, repeats included. A second learned potential made 152 further searches for saddles and relaxed 200 poses of the adsorbed gas. The path that is given began as the second potential's proposal. 10 of the lowest paths were then tried in DFT. The record gives one that runs downhill from the gas if there is one, and otherwise the lowest, preferring those without side reactions. Each saddle has a negative curvature in DFT, and was followed down on both sides. A lower path, or another reaction altogether, may exist. Any barrier between the gas and the path's start wasn't searched for in DFT.", "clusters": "A value “on a cluster” is the slab's in ωB97M-V, plus the named method's less ωB97M-V's on H4BCl3GeO, which is cut from each structure around the reacting atoms, with H on its 3 cut bonds. A gas is its own cluster. Those runs are our DFT code's, all-electron and scalar-relativistic, with the functionals in x2c-TZVPPall with added diffuse functions, and with no counterpoise correction. CCSD(T) is on restricted Hartree–Fock orbitals, with a frozen core and frozen natural orbitals, in x2c-TZVPPall, and MP2 adds the step to x2c-QZVPPall with diffuse functions, without extrapolating. Whatever the cluster leaves out, such as most of a molecule's binding by dispersion, stays the hybrid's. As a test of the cut, the change from r²SCAN+rVV10 to ωB97M-V in the barrier differs by 0.04 eV between cluster and slab, or 4% of that value.", "zero_point_terms": "They are harmonic, from the vibrations of 7 atoms at and around the reacting bonds, with all the others held. Each is for r²SCAN+rVV10's own states, and needn't suit a method whose value is between others.", "warnings": "The optimiser's points go through the program's interface for dynamics, which can warn of a trajectory's energy whenever the search jumps to an unrelated structure. A real change of electronic state at a given structure shows against its single point, and is then listed as a doubt."}, "known_errors": ["This sort of step missed our check against measurements. Against 4 measured apparent activation energies, of silanes with silica's OH and of water with Al–CH₃, with zero-point terms added, r²SCAN+rVV10 was off by 0.27 eV on average (31% of their mean size), and too low in 2. On the same structures the error was 0.26 eV (30%) in HSE06-D3(BJ), 0.28 eV (33%) in rev-vdW-DF2, 0.48 eV (56%) in RPBE. Of 5 differences over 0.3 eV between those cases, r²SCAN+rVV10 had the right sign in 3, and was off by 0.45 eV (55%) on average. One reference was measured in supercritical CO₂, and one is our slope through two measured rates. No barrier of a metal precursor, or on a nitride, was checked. As a rough test of energies, one molecule's ligand exchanges in r²SCAN+rVV10 released this share of a whole cycle's measured heat, which includes the film's condensation: 72% for Al₂O₃.", "In 97 random steps of this kind, searched with one potential, a second search with twice the tries found a path more than 0.1 eV lower, or one with no barrier, in 16, where barriers averaged 0.9 eV. Three slower ones hadn't ended, and neither search can find a mechanism that wasn't among its routes.", "On our structures, mostly of non-metals, VASP's single points repeated 133 of r²SCAN+rVV10's barriers to 0.008 eV on average (1% of their mean size), and 159 reaction energies to 0.012 eV (1%). A finer k-mesh moved such values by under 0.01 eV on average (under 1%), and by 0.17 eV at most.", "Energies are electronic ones, extrapolated to no smearing, with no zero-point, thermal or entropy terms and no spin–orbit coupling. They hold for this slab and coverage, and the slab's size wasn't varied for this case."], "reacting_bonds": {"site_and_mechanism": "at an OH bonded to one Ge, with that group's own hydrogen", "bonds_to_form": ["H82–Cl86", "B85–O81"], "bonds_to_break": ["O81–H82"], "bonds_free_to_break_or_stay": ["B85–Cl86"]}, "outcome": "One saddle was found on the path.", "values": [{"quantity": "barrier", "definition": "The energy of the saddle less that of the adsorbed complex. The path itself starts 0.28 eV above the latter, and no barrier between those two was calculated.", "eV": {"r²SCAN+rVV10": 0.95, "CCSD(T) on a cluster": 1.04, "HSE06-D3(BJ)": 0.99, "rev-vdW-DF2": 0.88, "RPBE": 0.96, "ωB97M-V": 0.96}, "agreement": "The slab's 4 methods with dispersion span 0.11 eV, or 12% of r²SCAN+rVV10's value.", "zero_point_term_to_add_eV": {"r²SCAN+rVV10": -0.02}}, {"quantity": "saddle's energy from the gas", "definition": "The energy of the saddle less that of the reactants apart. It's negative where the saddle lies below the gas's level.", "eV": {"r²SCAN+rVV10": -0.5, "CCSD(T) on a cluster": -0.45, "HSE06-D3(BJ)": -0.52, "rev-vdW-DF2": -0.48, "RPBE": 0.71, "ωB97M-V": -0.61}, "agreement": "The slab's 4 methods with dispersion agree on the sign, and span 0.13 eV, or 26% of r²SCAN+rVV10's value. RPBE, without dispersion, has the opposite sign to r²SCAN+rVV10.", "zero_point_term_to_add_eV": {"r²SCAN+rVV10": 0.02}}, {"quantity": "reverse barrier", "definition": "The energy of the saddle less that of the path's end.", "eV": {"r²SCAN+rVV10": 0.55, "CCSD(T) on a cluster": 0.71, "HSE06-D3(BJ)": 0.57, "rev-vdW-DF2": 0.47, "RPBE": 0.63, "ωB97M-V": 0.55}, "agreement": "The slab's 4 methods with dispersion span 0.10 eV, or 18% of r²SCAN+rVV10's value.", "zero_point_term_to_add_eV": {"r²SCAN+rVV10": 0.06}}, {"quantity": "adsorption energy", "definition": "The energy of the adsorbed complex less that of the reactants apart. It's negative where the gas binds. In that state O81–B85 formed already, though none of the step's bonds has parted. Only places near the reacting sites were searched.", "eV": {"r²SCAN+rVV10": -1.45, "CCSD(T) on a cluster": -1.49, "HSE06-D3(BJ)": -1.51, "rev-vdW-DF2": -1.36, "RPBE": -0.25, "ωB97M-V": -1.57}, "agreement": "The slab's 4 methods with dispersion agree on the sign, and span 0.21 eV, or 14% of r²SCAN+rVV10's value. RPBE, without dispersion, has the same sign as r²SCAN+rVV10.", "zero_point_term_to_add_eV": {"r²SCAN+rVV10": 0.05}}, {"quantity": "reaction energy", "definition": "The energy of the products apart less that of the reactants apart. It's negative where the step releases energy. The surface after was relaxed from this path's end, and may not be in its lowest form.", "eV": {"r²SCAN+rVV10": -0.78, "CCSD(T) on a cluster": -0.88, "HSE06-D3(BJ)": -0.84, "rev-vdW-DF2": -0.75, "RPBE": -0.26, "ωB97M-V": -0.89}, "agreement": "The slab's 4 methods with dispersion agree on the sign, and span 0.14 eV, or 18% of r²SCAN+rVV10's value. RPBE, without dispersion, has the same sign as r²SCAN+rVV10.", "zero_point_term_to_add_eV": {"r²SCAN+rVV10": -0.09}}, {"quantity": "reaction energy before anything leaves", "definition": "The energy of the path's end less that of the reactants apart.", "eV": {"r²SCAN+rVV10": -1.04, "CCSD(T) on a cluster": -1.16, "HSE06-D3(BJ)": -1.09, "rev-vdW-DF2": -0.94, "RPBE": 0.08, "ωB97M-V": -1.16}, "agreement": "The slab's 4 methods with dispersion agree on the sign, and span 0.22 eV, or 21% of r²SCAN+rVV10's value. RPBE, without dispersion, has the opposite sign to r²SCAN+rVV10.", "zero_point_term_to_add_eV": {"r²SCAN+rVV10": -0.04}}, {"quantity": "desorption energy of what leaves", "definition": "The energy of the products apart less that of the path's end. It includes the surface's relaxation afterwards, and no barrier to it was searched for.", "eV": {"r²SCAN+rVV10": 0.26, "CCSD(T) on a cluster": 0.27, "HSE06-D3(BJ)": 0.25, "rev-vdW-DF2": 0.19, "RPBE": -0.34, "ωB97M-V": 0.27}, "agreement": "The slab's 4 methods with dispersion agree on the sign, and span 0.08 eV, or 31% of r²SCAN+rVV10's value. RPBE, without dispersion, has the opposite sign to r²SCAN+rVV10.", "zero_point_term_to_add_eV": {"r²SCAN+rVV10": -0.05}}], "rate_constants": {"about": "log₁₀ of rates in s⁻¹ over one saddle at one site, by harmonic transition-state theory. Each takes its method's energies, and r²SCAN+rVV10's quantum vibrations of the atoms that the zero-point terms cover, with those under 50 cm⁻¹ raised to that. The spread is that of the methods with dispersion. It isn't the whole error, since tunnelling, other paths, anharmonic motion and the other atoms' entropy are left out. None is given where a barrier is too low for the theory, or from a molecule that the method binds by under 3kT. They haven't been checked against measurements, and aren't rates of growth or etching.", "tables": [{"of": "From the gas over the saddle. It's for a free site and an ideal gas at 1 Torr, and holds while adsorbed molecules mostly desorb again. None is given where they would mostly fill the site.", "rates": [{"celsius": 400, "log10_per_second": {"r²SCAN+rVV10": 4.4, "CCSD(T) on a cluster": 4.0, "HSE06-D3(BJ)": 4.5, "rev-vdW-DF2": 4.2, "RPBE": -4.6, "ωB97M-V": null}}]}, {"of": "From the adsorbed complex over the saddle. The molecule can desorb instead, so this doesn't rank gases by how readily they react.", "rates": [{"celsius": 100, "log10_per_second": {"r²SCAN+rVV10": 0.5, "CCSD(T) on a cluster": -0.7, "HSE06-D3(BJ)": -0.1, "rev-vdW-DF2": 1.5, "RPBE": 0.4, "ωB97M-V": 0.4}, "spread_in_decades": 2.2}, {"celsius": 200, "log10_per_second": {"r²SCAN+rVV10": 3.3, "CCSD(T) on a cluster": 2.3, "HSE06-D3(BJ)": 2.8, "rev-vdW-DF2": 4.0, "RPBE": 3.2, "ωB97M-V": 3.2}, "spread_in_decades": 1.7}, {"celsius": 300, "log10_per_second": {"r²SCAN+rVV10": 5.1, "CCSD(T) on a cluster": 4.3, "HSE06-D3(BJ)": 4.7, "rev-vdW-DF2": 5.7, "RPBE": 5.0, "ωB97M-V": 5.0}, "spread_in_decades": 1.4}, {"celsius": 400, "log10_per_second": {"r²SCAN+rVV10": 6.3, "CCSD(T) on a cluster": 5.7, "HSE06-D3(BJ)": 6.0, "rev-vdW-DF2": 6.8, "RPBE": 6.2, "ωB97M-V": 6.3}, "spread_in_decades": 1.1}]}, {"of": "Backwards from the path's end over the saddle. The molecule can desorb instead, so this doesn't rank gases by how readily they react.", "rates": [{"celsius": 100, "log10_per_second": {"r²SCAN+rVV10": 4.1, "CCSD(T) on a cluster": 1.9, "HSE06-D3(BJ)": 3.7, "rev-vdW-DF2": 5.1, "RPBE": null, "ωB97M-V": 4.0}, "spread_in_decades": 3.2}, {"celsius": 200, "log10_per_second": {"r²SCAN+rVV10": 5.8, "CCSD(T) on a cluster": 4.1, "HSE06-D3(BJ)": 5.5, "rev-vdW-DF2": 6.6, "RPBE": null, "ωB97M-V": 5.7}, "spread_in_decades": 2.5}, {"celsius": 300, "log10_per_second": {"r²SCAN+rVV10": 6.9, "CCSD(T) on a cluster": 5.5, "HSE06-D3(BJ)": 6.7, "rev-vdW-DF2": null, "RPBE": null, "ωB97M-V": 6.8}}, {"celsius": 400, "log10_per_second": {"r²SCAN+rVV10": 7.7, "CCSD(T) on a cluster": 6.5, "HSE06-D3(BJ)": 7.5, "rev-vdW-DF2": null, "RPBE": null, "ωB97M-V": 7.6}}]}]}, "notes": ["A separate search over sites and conformers found no product of this equation alone that lies more than 0.05 eV below this path's."], "states": {"about": "All of these are r²SCAN+rVV10's, unless a key names another method. An atom's number is its place in the cell, and a bonded neighbour is any atom within about 1.3 times the sum of the covalent radii, which at a saddle can be a mere contact. Energies count from the surface before the step, with any arriving gas far away. An imaginary wavenumber is from DFT's curvature along a direction that the optimiser's model gave, so its size is a lower limit. Stiff vibrations are the harmonic ones above 1300 cm⁻¹, of the atoms around the reacting bonds alone. Bader's charges are left out where their basins were doubtful, and on a slab with covalent bonds between like atoms, where their signs can mislead. Löwdin's are on another scale, and are too positive by the electrons that their orbitals miss, as their mean shows. A slab's gap and edges are those of the whole thin slab at its k-points, surface states and underside included, so they aren't the material's own. Those points omit Γ, so they can overstate even the slab's gap, and serve only to compare states. Where a molecule has no bound empty level, its LUMO is a state of its box. The dipole is the whole cell's, and is positive where its positive end is on top.", "in_order": [{"state": "the surface before the step", "is": "a minimum", "lengths_Å": {"O81–H82": 0.96}, "stiff_vibrations_per_cm": [3786], "bonded_neighbours_Å": {"O81": "H82 0.96, Ge55 1.80", "H82": "O81 0.96"}, "loewdin_charges_e": {"O81": -0.72, "H82": 0.42, "mean of all atoms": 0.03}, "gap_eV": {"r²SCAN+rVV10": 1.4, "HSE06-D3(BJ)": 1.8}, "band_edges_from_the_vacuum_eV": {"r²SCAN+rVV10": {"highest_filled": -5.07, "lowest_empty": -3.67}, "HSE06-D3(BJ)": {"highest_filled": -5.31, "lowest_empty": -3.5}}, "dipole_e_Å": -0.13}, {"state": "the arriving gas", "is": "a molecule of BCl₃", "lengths_Å": {"B85–Cl86": 1.74}, "bonded_neighbours_Å": {"B85": "Cl86 1.74, Cl87 1.74, Cl88 1.74", "Cl86": "B85 1.74"}, "loewdin_charges_e": {"B85": 0.2, "Cl86": 0.01, "mean of all atoms": 0.06}, "homo_lumo_gap_eV": {"r²SCAN+rVV10": 5.6, "HSE06-D3(BJ)": 6.52}}, {"state": "the adsorbed complex", "is": "a minimum off the path, the lowest that was found with the gas whole, which may lie at another site", "energy_eV": -1.45, "lengths_Å": {"B85–Cl86": 1.81, "B85–O81": 1.49, "B85–Ge55": 3.01}, "stiff_vibrations_per_cm": [3174], "bonded_neighbours_Å": {"Ge55": "O81 1.92, Ge47 2.42, Ge48 2.45, Ge54 2.50", "O81": "H82 0.99, B85 1.49, Ge55 1.92", "B85": "O81 1.49, Cl86 1.81, Cl88 1.87, Cl87 1.88", "Cl86": "B85 1.81"}, "loewdin_charges_e": {"Ge55": 0.42, "O81": -0.51, "B85": 0.26, "Cl86": -0.12, "mean of all atoms": 0.03}, "gap_eV": {"r²SCAN+rVV10": 1.42, "HSE06-D3(BJ)": 1.82}, "dipole_e_Å": -0.65}, {"state": "the path's start", "is": "a minimum", "energy_eV": -1.17, "lengths_Å": {"H82–Cl86": 2.8, "B85–O81": 1.51, "O81–H82": 0.99, "B85–Cl86": 1.91}}, {"state": "the saddle", "is": "a saddle", "energy_eV": -0.5, "lengths_Å": {"H82–Cl86": 2.28, "B85–O81": 1.41, "O81–H82": 0.99, "B85–Cl86": 2.96}, "angles_deg": {"O81–H82–Cl86": 120, "B85–Cl86–H82": 41, "H82–O81–B85": 105, "Cl86–B85–O81": 74}, "imaginary_wavenumber_per_cm": 214, "stiff_vibrations_per_cm": [3340], "bonded_neighbours_Å": {"O81": "H82 0.99, B85 1.41, Ge55 2.09", "H82": "O81 0.99", "B85": "O81 1.41, Cl88 1.73, Cl87 1.74", "Cl86": "none"}, "loewdin_charges_e": {"O81": -0.47, "H82": 0.42, "B85": 0.38, "Cl86": -0.58, "mean of all atoms": 0.03}, "gap_eV": {"r²SCAN+rVV10": 1.39, "HSE06-D3(BJ)": 1.79}, "dipole_e_Å": -0.3}, {"state": "the path's end", "is": "a minimum", "energy_eV": -1.04, "lengths_Å": {"H82–Cl86": 1.3, "B85–O81": 1.34, "O81–H82": 1.98, "B85–Cl86": 3.41}, "stiff_vibrations_per_cm": [1313, 2694], "bonded_neighbours_Å": {"O81": "B85 1.34, Ge55 1.86", "H82": "Cl86 1.30", "B85": "O81 1.34, Cl87 1.75, Cl88 1.77", "Cl86": "H82 1.30"}, "loewdin_charges_e": {"O81": -0.54, "H82": 0.26, "B85": 0.36, "Cl86": -0.17, "mean of all atoms": 0.03}, "gap_eV": {"r²SCAN+rVV10": 1.4, "HSE06-D3(BJ)": 1.8}, "dipole_e_Å": -0.42}, {"state": "the surface after the step", "is": "a minimum", "lengths_Å": {"B85–O81": 1.32}, "stiff_vibrations_per_cm": [1364], "bonded_neighbours_Å": {"O81": "B85 1.32, Ge55 1.84", "B85": "O81 1.32, Cl87 1.77, Cl88 1.77"}, "loewdin_charges_e": {"O81": -0.53, "B85": 0.37, "mean of all atoms": 0.03}, "gap_eV": {"r²SCAN+rVV10": 1.4, "HSE06-D3(BJ)": 1.8}, "band_edges_from_the_vacuum_eV": {"r²SCAN+rVV10": {"highest_filled": -5.42, "lowest_empty": -4.03}, "HSE06-D3(BJ)": {"highest_filled": -5.66, "lowest_empty": -3.86}}, "dipole_e_Å": -0.38}, {"state": "the leaving gas", "is": "a molecule of HCl", "lengths_Å": {"H82–Cl86": 1.28}, "stiff_vibrations_per_cm": [2974], "bonded_neighbours_Å": {"H82": "Cl86 1.28", "Cl86": "H82 1.28"}, "loewdin_charges_e": {"H82": 0.28, "Cl86": -0.19, "mean of all atoms": 0.05}, "homo_lumo_gap_eV": {"r²SCAN+rVV10": 7.77, "HSE06-D3(BJ)": 8.29}}]}, "structures": {"about": "Positions in Å of the reacting groups and the atoms that hold them, with the vacuum along +z. The slab is periodic in its plane, so two bonded atoms may be printed a cell apart. The minima and saddles are r²SCAN+rVV10's.", "the path's start": "Ge55 0.65 -0.55 15.13; O81 0.67 0.12 16.98; H82 1.54 0.55 17.15; B85 -0.41 0.98 17.58; Cl86 -0.20 2.72 16.84; Cl87 -0.16 1.05 19.37; Cl88 -2.02 0.27 17.07", "the saddle": "Ge55 0.58 -0.59 15.08; O81 0.32 0.04 17.06; H82 0.91 0.83 17.14; B85 -0.85 0.37 17.77; Cl86 0.12 2.89 16.54; Cl87 -0.69 0.97 19.39; Cl88 -2.40 -0.04 17.10", "the path's end": "Ge55 0.55 -0.59 15.21; O81 0.18 -0.25 17.00; H82 0.41 1.69 17.29; B85 -0.98 -0.26 17.67; Cl86 0.12 2.95 17.30; Cl87 -0.99 -0.51 19.40; Cl88 -2.52 0.11 16.88"}, "run_times": ["search for the step's paths with the learned potential PET-MAD and D3(BJ) (88 atoms): 2,270 s on 16 vCPUs (Intel Xeon).", "first guesses at the step's saddles with the learned potential PET-MAD and D3(BJ) (88 atoms): 296 s on 16 vCPUs (AMD EPYC).", "searches for saddles and their ends with a learned potential, and not DFT, 3 runs (88 atoms): 36 to 106 s each on one shared H100.", "turning groups about their bonds, with no energies: 2 s on 4 vCPUs (AMD EPYC).", "relaxations with a learned potential, and not DFT, 2 runs (86 to 88 atoms): 24 to 31 s each on one shared H100.", "checks of the proposed structures with the learned potential PET-MAD and D3(BJ), 2 runs (88 atoms): 35 to 199 s each on 8 vCPUs (AMD EPYC).", "r²SCAN+rVV10 relaxation in our DFT code, with the learned potential PET-MAD choosing the steps, 12 runs (84 to 88 atoms): 64 to 237 s each on 16 vCPUs (AMD EPYC, Intel Xeon).", "r²SCAN+rVV10 single point in our DFT code, with a search for lower electronic states, 15 runs (84 to 88 atoms): 113 to 406 s each on 16 vCPUs (AMD EPYC, Intel Xeon).", "r²SCAN+rVV10 relaxation of a molecule in our DFT code, with the learned potential PET-MAD choosing the steps, 2 runs (2 to 4 atoms): 16 to 46 s each on 8 vCPUs (AMD EPYC, Intel Xeon).", "r²SCAN+rVV10 single point of a molecule in our DFT code, with a search for lower electronic states, 2 runs (2 to 4 atoms): 18 to 42 s each on 8 vCPUs (AMD EPYC, Intel Xeon).", "r²SCAN+rVV10 search for saddles and their ends in our DFT code, with the learned potential PET-MAD choosing the steps (88 atoms): 4,052 s on 16 vCPUs (Intel Xeon).", "search for the lowest product with the learned potential PET-MAD and D3(BJ) (88 atoms): 266 s on 16 vCPUs (AMD EPYC).", "rev-vdW-DF2 single point of a molecule in our DFT code, with a search for lower electronic states, 2 runs (2 to 4 atoms): 18 to 38 s each on 8 vCPUs (AMD EPYC, Intel Xeon).", "RPBE single point of a molecule in our DFT code, with a search for lower electronic states, 2 runs (2 to 4 atoms): 11 to 19 s each on 8 vCPUs (Intel Xeon).", "HSE06-D3(BJ) single point of a molecule in our DFT code, with a search for lower electronic states, 2 runs (2 to 4 atoms): 24 to 33 s each on 8 vCPUs (Intel Xeon).", "ωB97M-V single point of a molecule in our DFT code, with a search for lower electronic states, 2 runs (2 to 4 atoms): 57 to 95 s each on 8 vCPUs (Intel Xeon).", "rev-vdW-DF2 single point in our DFT code, with a search for lower electronic states (84 atoms): 155 s on 16 vCPUs (AMD EPYC).", "RPBE single point in our DFT code, with a search for lower electronic states (84 atoms): 106 s on 16 vCPUs (AMD EPYC).", "HSE06-D3(BJ) single point in our DFT code, with a search for lower electronic states (84 atoms): 28 s on one H200.", "ωB97M-V single point in our DFT code, with a search for lower electronic states (84 atoms): 53 s on one H200.", "rev-vdW-DF2 single points on 4 structures in our DFT code, with a search for lower electronic states (88 atoms): 343 s on 16 vCPUs (AMD EPYC).", "RPBE single points on 4 structures in our DFT code, with a search for lower electronic states (88 atoms): 1,020 s on 16 vCPUs (Intel Xeon Platinum 8259CL).", "HSE06-D3(BJ) single points on 4 structures in our DFT code, with a search for lower electronic states (88 atoms): 103 s on one H100.", "ωB97M-V single points on 4 structures in our DFT code, with a search for lower electronic states (88 atoms): 272 s on one H100.", "r²SCAN+rVV10 force constants by finite differences in our DFT code, 5 runs (84 to 88 atoms): 394 to 1,861 s each on 16 vCPUs (AMD EPYC, Intel Xeon).", "r²SCAN+rVV10 force constants by finite differences in our DFT code, 2 runs (2 to 4 atoms): 75 to 77 s each on 8 vCPUs (Intel Xeon).", "single points of a molecule or a capped cluster in HSE06-D3(BJ), ωB97M-V, r²SCAN+rVV10, in a triple-zeta basis, in our DFT code, 7 runs (2 to 10 atoms): 3 to 7 s each on 8 vCPUs (AMD EPYC).", "CCSD(T) of a molecule or a capped cluster in a triple-zeta basis, with MP2 in a quadruple-zeta one, in our DFT code, 3 runs (2 to 6 atoms): 3 to 8 s each on 8 vCPUs (AMD EPYC).", "CCSD(T) of a molecule or a capped cluster in a triple-zeta basis, with MP2 in a quadruple-zeta one, in our DFT code, 4 runs (8 to 10 atoms): 19 to 54 s each on 16 vCPUs (AMD EPYC, Intel Xeon)."]}